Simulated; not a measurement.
{"formula": "BN", "space_group": "P6_3/mmc", "property": "vacancy", "of": {"defect": "B vacancy", "charge": 0}, "method": {"name": "r²SCAN+rVV10 supercell, relaxed in a fixed cell", "program": "dft", "known_error": "In 25 pure metals the vacancy's energy was 0.3 eV from the measured one on average and up to 1.1 eV off, and five vacancies other than O's in compounds with a gap were 0.2 to 1.1 eV too low; no alloy or metallic compound was checked, and of magnetic compounds only two oxides, whose O vacancies were 0.3 and 0.9 eV too high."}, "notes": ["It is in a supercell of 96 atoms that repeats every 10.0 Å.", "In the compound the chemical potential of B is at most its element's, and wherever it is lower, the vacancy costs less by as much.", "Only the neutral defect was calculated, though in a crystal with a gap a charged one may cost less.", "The remaining notes are on the crystal's structure and ground state.", "A crystal with this formula and space group has been made, but this one began from another, predicted structure, and needn't have the same arrangement of atoms.", "The gap in r²SCAN+rVV10 is typically 20 to 30% too narrow, by our tests."], "caution": "Some of these results are doubtful; see the notes after them.", "structure": {"cell": {"a": 2.5, "c": 6.587}, "sites": [["B", "2b", 0, 0, 0.25], ["N", "2c", "1/3", "2/3", 0.25]], "relaxed_in": "r²SCAN+rVV10", "starting_structure": "a calculated one from the Alexandria database"}, "values": {"formation_energy_with_its_atom_put_in_its_element_eV": 10.13, "the_same_with_no_atom_moved_eV": 10.77, "element_as": "α-rhombohedral B (space group R-3m)", "change_of_net_moment_muB": 1.0}, "ground_state": {"method": "r²SCAN+rVV10", "program": "dft", "energy_above_hull_meV_per_atom": 0, "magnetic_order": "none"}, "notes_on_the_results": {"notes": ["Relaxing moves the nearest atoms: 3 N by 0.13 Å outwards on average.", "Some of its spins oppose each other, with up to 0.4 μB on one atom. The crystal's gap in r²SCAN+rVV10 is 4.11 eV, and the vacancy leaves 2.0 empty states in it, about 1.3 eV above the valence band, and 1.0 empty states in it, about 2.2 eV above the valence band.", "Many real oxides, nitrides and halides trap a hole on one or two anions beside a cation's vacancy, and a functional without exact exchange tends to spread it. So such a vacancy's empty levels may lie much deeper in the gap, and nothing here shows that it is a shallow acceptor.", "A learned potential (PET-OMat) gave DFT its first guess, and found no other low minimum by pushing the atoms around this vacancy. Two further starting structures for DFT had a new bond between two of the vacancy's anions, or one anion moved into the empty site. Those gave no clearly lower form. Also relaxed: the same site from a starting structure with an anion in the empty site, 0.53 eV higher (its largest move is N's 1.64 Å, its shortest new contact is N–N at 1.38 Å and its highest filled level lies about 1.7 eV above the valence band)."]}, "run_times": {"this_property": ["The learned potential PET-OMat, relaxations of a supercell with a vacancy (95 atoms, 1 defect position): 74 s on 16 vCPUs (AMD EPYC).", "r²SCAN+rVV10 relaxation in a fixed cell, 9 runs (9 k-points): from 17 s (96 atoms, 5 steps) to 2.0 min (95 atoms, spin-polarised, 9 steps) on 16 vCPUs, summing to 9.1 min.", "r²SCAN+rVV10 single point, 12 runs (95 atoms, spin-polarised): from 17 s to 91 s (both of those: 9 k-points) on 16 vCPUs, summing to 8.9 min.", "r²SCAN+rVV10 single point, 2 runs (4 atoms): 6 s (216 k-points) and 8 s (432 k-points) on 4 vCPUs (Intel Xeon).", "Together these used 5.1 vCPU-hours.", "Its runs, timed or not, include those on the perfect crystal, but not any shared ones behind its element's energy."]}}